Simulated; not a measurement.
{"formula": "La4SbTeSe2", "space_group": "Imma", "property": "band gap", "method": {"name": "HSE06, without phonons or spin–orbit coupling, but for the values that name the coupling", "program": "dft", "known_error": "In our tests HSE06 closed several narrow gaps, of up to 0.3 eV, and an optical one of 0.75 eV. A zero can also be false where the real crystal has a lower symmetry."}, "notes": ["The calculation keeps the crystal's symmetry, so it could miss a gap that needs orbitals or charges to order, or atoms to pair."], "values": {"band_gap_eV": 0.0, "band_gap_with_spin_orbit_eV": 0.0}, "structure": {"cell": {"a": 8.862, "b": 8.925, "c": 12.584}, "sites": [["La", "8h", 0, 0.0159, 0.7455], ["La", "8i", 0.241, 0.25, 0.5078], ["Sb", "4a", 0, 0, 0], ["Te", "4c", 0.25, 0.25, 0.25], ["Se", "4b", 0, 0, 0.5], ["Se", "4d", 0.25, 0.25, 0.75]], "relaxed_in": "r²SCAN+rVV10", "starting_structure": "a calculated one from the Alexandria database"}, "ground_state": {"method": "r²SCAN+rVV10", "program": "dft", "energy_above_hull_meV_per_atom": 16, "band_gap_eV": 0.0, "band_gap_with_spin_orbit_eV": 0.0, "magnetic_order": "none"}, "notes_on_the_results": {"notes": ["When HSE06 is made self-consistent with spin–orbit coupling, there is still no gap."]}, "run_times": {"this_property": ["HSE06 single point with band energies (16 atoms, 3×3×3 k-mesh, bands at 7 k-points): 2.0 min on 16 vCPUs (Intel Xeon).", "r²SCAN+SOC single point with band energies (16 atoms, 72 k-points, with a search for the band edges over many further k-points): 65 s on 16 vCPUs (AMD EPYC).", "HSE06+SOC single point with band energies (16 atoms, 3×3×3 k-mesh, bands at 4 k-points): 12 min on 16 vCPUs (Intel Xeon).", "r²SCAN single point (16 atoms, 3×3×3 k-mesh): 16 s on 4 vCPUs (Intel Xeon).", "r²SCAN single point (16 atoms, 192 k-points): 17 s on 16 vCPUs (Intel Xeon).", "r²SCAN single point with band energies (16 atoms, 5×5×5 k-mesh, bands at 98 k-points): 52 s on 16 vCPUs (Intel Xeon).", "Together these used 4.5 vCPU-hours."]}}